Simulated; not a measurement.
{"formula": "Ba3InSe4Br", "space_group": "I4/mcm", "property": "point defect", "of": {"defect": "Se vacancy"}, "method": {"name": "r²SCAN+rVV10 supercell at one k-point, searched from several starting structures in PBEsol, corrected for its size, and set against HSE06's band edges", "program": "VASP 6.6.1, with our DFT code for the band edges and the permittivity, and pydefect 0.10.1 for the correction", "known_error": "Seven anion vacancies' levels were 0.6 eV from measured ones on average; formation energies were 0.5 eV off for Schottky and Frenkel pairs, nearly all in halides, and a like calculation of neutral oxygen vacancies was 0.8 eV off."}, "notes": ["Charges from +2 to 0 were calculated, in a supercell of 54 atoms whose images lie 9.7 Å apart. There, at one mean-value k-point, away from Γ, VASP relaxed eight defect structures with PBEsol, and then, with r²SCAN+rVV10, the best at each charge that the defect held. A relaxation stops, often at its first step in the second functional, once it is predicted to gain under 4 meV more in the first or 8 meV in the second, and that gain is counted. One that runs out of steps may have up to 50 meV left. The size correction (after Kumagai and Oba) uses a static permittivity of 16 to 20 by axis.", "The remaining notes are on the crystal's structure and ground state.", "The gap in r²SCAN+rVV10 is typically 20 to 30% too narrow, by our tests."], "caution": "Some of these results are doubtful; see the notes after them.", "structure": {"cell": {"a": 8.663, "c": 14.992}, "sites": [["Ba", "4a", 0, 0, 0.25], ["Ba", "8h", 0.1506, 0.6506, 0], ["In", "4b", 0, 0.5, 0.25], ["Se", "16l", 0.1614, 0.6614, 0.3578], ["Br", "4c", 0, 0, 0]], "relaxed_in": "r²SCAN+rVV10", "starting_structure": "a calculated one from the Open Quantum Materials Database"}, "values": {"host_band_gap_eV": 3.15, "stable_charges": null, "transition_levels": [{"charges": "+2/0", "above_valence_band_eV": 1.22, "below_conduction_band_eV": 1.93}], "formation_energy_with_fermi_level_at_valence_band_top_eV": {"+2": -1.2, "+1": 0.12, "0": 1.24}, "formation_energy_with_fermi_level_in_mid_gap_eV": 1.24, "growth_for_these_energies": {"favours_the_defect": "most", "chemical_potentials_from_elements_at_0_K_eV": {"Se": -1.38}, "in_equilibrium_with": ["elemental In", "solid BaBr₂ from the Materials Project", "solid BaSe from the Materials Project"]}, "opposite_growth": {"chemical_potentials_from_elements_at_0_K_eV": {"Se": -0.13}, "in_equilibrium_with": ["solid BaBr₂ from the Materials Project", "solid Ba₂In₂Se₅ from the Materials Project", "solid BaSe₃ from the Materials Project"], "adds_to_formation_energy_eV": 1.26}, "capture_of_a_carrier": {"charge_before": 2, "captures": "electron", "zero_phonon_line_eV": 1.83, "relaxation_energy_eV": 1.51, "mean_phonon_energy_meV": null, "huang_rhys_factor": null, "classical_barrier_to_nonradiative_capture_eV": null, "emission_peak_if_radiative_eV": null, "emission_width_at_300_K_eV": null}}, "ground_state": {"method": "r²SCAN+rVV10", "program": "our DFT code", "energy_above_hull_meV_per_atom": 0, "magnetic_order": "none"}, "notes_on_the_results": {"notes": ["Aligned by the mean electrostatic potential, HSE06's valence-band top lies 0.31 eV below r²SCAN+rVV10's, and its conduction-band bottom 0.20 eV above r²SCAN+rVV10's, whose gap is 2.64 eV with the supercell's settings. Unless it is said below, a deep level stays put while those edges move, so its depth changes by that edge's shift.", "The level (+2/0) takes more than one electron at once (negative U), and there the charge +1 lies 0.10 eV higher.", "At a charge of +2, one In atom nearby moves 1.4 Å away from the site, and then has 4 Se at 2.48 to 2.85 Å. At a charge of 0, its nearest In (at first 2.55 Å away) moves about 0.75 Å inwards.", "At a charge of +2 the defect can capture an electron from the conduction-band bottom, which frees 1.83 eV. The atoms then rearrange, by 20.3 amu^½ Å in mass-weighted distance, and give 1.51 eV to phonons, so the emission peaks at 0.32 eV. Of that relaxation, 0.19 eV is the correction for the cell's size, mostly for the ions' polarisation beyond it. The motion and its forces are only those within the cell. An atom moves by 1.5 Å or more, so that distance is too long if a like site lies nearer. By the forces that set off that motion, the phonons' mean energy is 5 meV, and so the Huang–Rhys factor is 298. That makes the band 0.21 eV wide at half its height in the cold, and 0.66 eV at 300 K. The two states' parabolas cross 0.02 eV up, which is the classical barrier to capture without light. Any error in HSE06's gap passes into these energies. This capture is at the level (+2/+1), 1.32 eV above the valence-band top and 1.83 eV below the conduction-band bottom. That isn't among the levels above, since the state at a charge of +1 misses being stable by 0.10 eV where it comes nearest. In that state, with one unpaired electron and 62% of the atoms' spin on one In and one Se, its nearest In (at first 2.55 Å away) moves about 0.3 Å inwards. One pair of parabolas doesn't describe so long a move, so the phonons' energy, the Huang–Rhys factor and the barrier can't be trusted. By these energies so much of what the capture frees goes to phonons that it would hardly give light, so its peak and width are only for information. In our tests in GaN, this method's emission peaks were 0.15 to 0.9 eV too low.", "No run was made at a negative charge, since the search stops where PBEsol shows no level of the defect's own for more electrons, so such a state isn't ruled out.", "A separate search, for the crystal's doping limits, found this defect lower, with a formation energy at the valence-band top of 7.15 eV at a charge of −2. So which charges are stable isn't settled, nor is any level or energy that this undercuts. With the Fermi level at the valence-band top, Br on Se's site and a distant vacancy of Br together cost 0.6 eV less, so there this vacancy may turn into such a pair.", "These numbers aren't settled, and are only for information. The charges that came out stable are +2 and 0.", "Br₂ is taken as no richer than at 1000 K and 1 bar, and all else is at 0 K. With the Fermi level less than 0.60 eV above the valence-band top its energy is below zero, so it would form until it had pushed the Fermi level back.", "Only the nearest neighbours are listed, so longer bonds may be left out. HSE06 often makes so wide a gap too narrow, by a few tenths of an eV or, in the widest, by over 2 eV, so levels may lie further from one edge or both than is given, and one just inside the true gap may be missed. The edges' error also passes into the formation energies of charged states, and of those with a shallow or localised carrier."]}, "run_times": {"this_property": ["Our DFT code, r²SCAN single point, 2 runs (18 atoms): 13 s (16 k-points) and 21 s (75 k-points) on 4 vCPUs (AMD EPYC).", "Our DFT code, r²SCAN single point with band energies (18 atoms, 16 k-points, bands at 37 k-points): 15 s on 16 vCPUs (AMD EPYC).", "Our DFT code, r²SCAN single point with band energies, 2 runs (18 atoms, 16 k-points): 19 s (bands at 6 k-points) and 26 s (bands at 13 k-points) on 4 vCPUs (AMD EPYC).", "Our DFT code, HSE06 single point with band energies (18 atoms, 16 k-points, bands at 2 k-points): 2.0 min on 16 vCPUs (Intel Xeon).", "Our DFT code, r²SCAN single point with band energies (18 atoms, 32 k-points, bands at 4 k-points): 9 s on 4 vCPUs (AMD EPYC).", "Our DFT code, r²SCAN DFPT Γ-point phonons, permittivity and Born charges with their ground state (18 atoms, 32 k-points, further k-points of its own for the field's response): 92 s on 16 vCPUs (Intel Xeon).", "pydefect, finite-size charge corrections, 8 runs: 2 to 3 s each on 4 vCPUs, summing to 22 s.", "Its runs, timed or not, include those on the perfect crystal, and any on an element, but not those behind its hull of competing phases."]}}